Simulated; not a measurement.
{"material": "amorphous Nb₀.₈Y₀.₂O₂.₃ on monolayer WSe₂", "family": "amorphous insulators on monolayer channels", "design": {"channel": "WSe2", "host": "Nb", "guest": "Y", "share": 0.2, "nitrogen": 0}, "what": "one periodic stack of amorphous Nb₀.₈Y₀.₂O₂.₃ and monolayer WSe₂, with two interfaces", "formula": "Nb29W12Y7H8O87Se24", "method": "A stack is periodic, with one perfect trigonal prismatic sheet of 12 formula units between the two faces of a film of the insulator. The film was melted and quenched alone by the learned potential PET-MAD, with every mass set to 25 u, and four hydrogens on each face, which extra anions balance (two H₂O in an oxide). Restraints kept it within 21 Å, the anions apart, and each hydrogen on an anion near its face. That potential, with D3's dispersion, laid the sheet on the film and set the stack's height. Then r²SCAN+rVV10 relaxed its atoms for up to about eight steps at Γ, and r²SCAN at one other k-point lined up the sheet and the film's middle by the potentials at their atoms. The insulator's edges are medians over 6 cells of the glass alone, which PET-MAD quenched and r²SCAN relaxed. They are from PBE0 with 1/ε∞ of exact exchange, in one snapshot of PET-MAD's zero-point and 300 K vibrations. The sheet is cut from the 2H crystal, as r²SCAN+rVV10 relaxes that. Its edges are the free sheet's in HSE06, each moved as spin–orbit coupling moves r²SCAN's. The code is our DFT code, but for the crystal, the spin–orbit shifts and the glass's ε∞, which are VASP's.", "check_against_measurements": {"summary": "This method failed its check, against 20 barriers for holes by photoemission on MoS₂ and WS₂ of one or more layers. A change of insulator was 1.31 eV off (root mean square), where 0.5 was allowed and predicting no change gives 1.28. The values were 1.0 eV off, and the worst, one each of TiO₂ and ZnO, 2.5 eV. Three changes of channel on silica were 0.95 eV off, against 0.57. Six conduction edges by internal photoemission were from 0.4 eV too low to 1.4 eV too high. These figures are from before hydrogen was tethered to the anions in the melt. The channel's gap, which the barrier for electrons subtracts, is unchecked, as are the density, the permittivity and the bonds.", "properties": {}}, "caveats": ["The barriers rest on the dipoles of the film's faces, which the potential and the assumed amount of hydrogen set, and the standard errors leave that out. The potential feels no long-range field, and nothing keeps a film unpolarised. So a stack's barriers are for the film's middle, between faces whose own can differ by 2 eV. An insulator that is grown on a sheet may meet it quite differently, and its screening of the sheet's gap isn't included.", "A stack has a gap if r²SCAN gives it over 0.3 eV at its one k-point. The others are averaged in, and the mean is unsound if they are the majority.", "By our own rule, a cell is partly crystallised if its cations' strongest Bragg peak is over half a perfect crystal's. Glassy ones have 0.15 to 0.4 of it, and some lie between.", "The hybrid's gaps of these glasses can miss those of real films by about 2 eV either way. Silica's is 9.9 eV against a measured 8.9 (Afanas'ev and Stesmans, 2000).", "The quick quench leaves defects in some films, such as molecules of water, or silicon with under four anions."], "this_stack": {"electron_barrier_ev": 0.174, "hole_barrier_ev": 3.366, "r2scan_gap_at_one_k_point_ev": 1.539}, "mean_of_all_stacks": {"electron_barrier_ev": -0.048, "hole_barrier_ev": 3.588, "percent_with_a_gap": 100.0}, "partly_crystallised": false, "strongest_bragg_peak_of_the_cations": 0.212, "closest_pair_across_without_hydrogen": {"atoms": "Se–O", "angstrom": 2.97}, "hydrogens_on_no_anion": 0, "oxygens_with_two_or_more_hydrogens": 1, "quench_ps": 14.4, "structure_from_learned_potential": {"lattice_angstrom": [[11.424, 0.0, 0.0], [-5.712, 9.894, 0.0], [0.0, 0.0, 26.544]], "sites_fractional": [["W", 0.171, 0.6633, 0.0647], ["Se", 0.8382, 0.3307, 0.0018], ["Se", 0.8379, 0.3305, 0.1272], ["W", 0.3386, 0.9976, 0.0643], ["Se", 0.0046, 0.6639, 0.0022], ["Se", 0.0047, 0.6645, 0.1272], ["W", 0.1727, 0.1648, 0.064], ["Se", 0.837, 0.8294, 0.0022], ["Se", 0.8382, 0.831, 0.1274], ["W", 0.3377, 0.4969, 0.0651], ["Se", 0.0041, 0.1636, 0.0017], ["Se", 0.0048, 0.1627, 0.1259], ["W", 0.5043, 0.8307, 0.0649], ["Se", 0.1718, 0.497, 0.0023], ["Se", 0.1702, 0.4966, 0.1276], ["W", 0.5037, 0.3298, 0.0651], ["Se", 0.1712, 0.9968, 0.0017], ["Se", 0.1724, 0.9985, 0.1263], ["W", 0.6708, 0.6642, 0.0652], ["Se", 0.3389, 0.3318, 0.0019], ["Se", 0.3373, 0.33, 0.1276], ["W", 0.8364, 0.9962, 0.0644], ["Se", 0.5043, 0.6638, 0.0025], ["Se", 0.5042, 0.6642, 0.1278], ["W", 0.6714, 0.1639, 0.0646], ["Se", 0.3376, 0.8297, 0.002], ["Se", 0.3371, 0.8307, 0.1273], ["W", 0.8385, 0.4969, 0.0648], ["Se", 0.5051, 0.1645, 0.002], ["Se", 0.5044, 0.1633, 0.1274], ["W", 0.0044, 0.8307, 0.0647], ["Se", 0.6709, 0.4963, 0.0034], ["Se", 0.6713, 0.4973, 0.1275], ["W", 0.0043, 0.3307, 0.0644], ["Se", 0.6704, 0.9967, 0.0018], ["Se", 0.6712, 0.9974, 0.1274], ["O", 0.9381, 0.6067, 0.6631], ["Nb", 0.0291, 0.5226, 0.3185], ["Nb", 0.9217, 0.7251, 0.5524], ["O", 0.4769, 0.2394, 0.4664], ["O", 0.9998, 0.4496, 0.3832], ["Nb", 0.433, 0.6299, 0.6939], ["O", 0.1643, 0.3054, 0.7864], ["O", 0.9441, 0.6387, 0.4267], ["O", 0.7317, 0.4813, 0.491], ["O", 0.1113, 0.9495, 0.4193], ["Y", 0.9231, 0.2821, 0.4426], ["O", 0.9747, 0.2904, 0.8566], ["O", 0.2106, 0.6701, 0.3497], ["O", 0.2317, 0.1506, 0.4722], ["O", 0.2919, 0.7393, 0.5029], ["O", 0.4962, 0.0158, 0.4538], ["O", 0.1062, 0.5623, 0.89], ["O", 0.6232, 0.435, 0.6681], ["O", 0.2398, 0.7755, 0.8137], ["O", 0.5398, 0.49, 0.4367], ["O", 0.7178, 0.3523, 0.5837], ["O", 0.1853, 0.0842, 0.6887], ["Y", 0.3592, 0.5815, 0.3389], ["O", 0.8917, 0.8377, 0.3091], ["Nb", 0.3147, 0.2374, 0.3189], ["O", 0.5224, 0.04, 0.3406], ["Nb", 0.3468, 0.891, 0.5455], ["O", 0.9686, 0.4217, 0.6212], ["O", 0.479, 0.8186, 0.3811], ["Nb", 0.5666, 0.5918, 0.5745], ["O", 0.7848, 0.3332, 0.6969], ["Nb", 0.6614, 0.9339, 0.6196], ["Nb", 0.0681, 0.8664, 0.2836], ["O", 0.2857, 0.8895, 0.3981], ["O", 0.0229, 0.527, 0.7833], ["O", 0.197, 0.0546, 0.7942], ["Nb", 0.9585, 0.1434, 0.5822], ["O", 0.8466, 0.0133, 0.6363], ["O", 0.7781, 0.1748, 0.7806], ["O", 0.3173, 0.9632, 0.7156], ["O", 0.3068, 0.3802, 0.2786], ["O", 0.1056, 0.2533, 0.619], ["O", 0.8574, 0.5469, 0.8557], ["O", 0.0141, 0.8473, 0.5997], ["O", 0.7118, 0.4493, 0.3747], ["O", 0.0907, 0.4867, 0.4794], ["Nb", 0.7399, 0.7968, 0.3476], ["O", 0.2514, 0.9502, 0.5033], ["O", 0.6649, 0.786, 0.591], ["Nb", 0.5997, 0.317, 0.5253], ["O", 0.1657, 0.0759, 0.301], ["O", 0.8448, 0.3752, 0.2892], ["Nb", 0.9617, 0.2108, 0.7898], ["O", 0.7554, 0.0876, 0.5691], ["Nb", 0.9944, 0.8959, 0.7956], ["O", 0.7417, 0.9582, 0.359], ["O", 0.5166, 0.9819, 0.7644], ["Nb", 0.3094, 0.1172, 0.7387], ["O", 0.9441, 0.0416, 0.7951], ["O", 0.7535, 0.5261, 0.7614], ["O", 0.672, 0.6217, 0.8962], ["O", 0.003, 0.6149, 0.5449], ["O", 0.5128, 0.4045, 0.5522], ["O", 0.8015, 0.7666, 0.8089], ["O", 0.2831, 0.3879, 0.4836], ["Nb", 0.3175, 0.0363, 0.4384], ["O", 0.2192, 0.531, 0.566], ["O", 0.4714, 0.259, 0.2943], ["Y", 0.0423, 0.4936, 0.7011], ["Y", 0.6514, 0.2665, 0.334], ["O", 0.7383, 0.2521, 0.4935], ["O", 0.4086, 0.7033, 0.7561], ["O", 0.9838, 0.1229, 0.4362], ["Nb", 0.3031, 0.56, 0.4928], ["Nb", 0.6161, 0.9947, 0.3976], ["Nb", 0.7619, 0.5675, 0.4268], ["O", 0.4572, 0.5473, 0.6285], ["O", 0.3683, 0.3096, 0.7315], ["O", 0.5795, 0.662, 0.3246], ["Nb", 0.3639, 0.8574, 0.3271], ["O", 0.6453, 0.062, 0.6712], ["Nb", 0.5771, 0.4326, 0.7396], ["Nb", 0.0494, 0.6319, 0.8369], ["O", 0.0425, 0.8643, 0.22], ["O", 0.3146, 0.5952, 0.4254], ["O", 0.5483, 0.4536, 0.8129], ["Y", 0.1489, 0.6715, 0.4292], ["O", 0.3135, 0.3669, 0.3742], ["O", 0.5513, 0.584, 0.724], ["O", 0.5111, 0.7989, 0.6626], ["O", 0.2604, 0.8463, 0.6041], ["O", 0.3563, 0.1767, 0.3858], ["O", 0.248, 0.5002, 0.6896], ["O", 0.2551, 0.9029, 0.2887], ["O", 0.7421, 0.1909, 0.3896], ["Nb", 0.7253, 0.5887, 0.8322], ["O", 0.943, 0.2527, 0.2354], ["O", 0.7636, 0.7343, 0.409], ["Nb", 0.3796, 0.3367, 0.4376], ["O", 0.5223, 0.9069, 0.5609], ["Nb", 0.3367, 0.8191, 0.7553], ["O", 0.7504, 0.6143, 0.5825], ["O", 0.506, 0.1159, 0.544], ["Nb", 0.6393, 0.0709, 0.5114], ["O", 0.7111, 0.0044, 0.4621], ["O", 0.01, 0.055, 0.5399], ["Nb", 0.6445, 0.1408, 0.7313], ["Nb", 0.7821, 0.4425, 0.6456], ["Nb", 0.0414, 0.4671, 0.5563], ["O", 0.0041, 0.8348, 0.7358], ["O", 0.5299, 0.2243, 0.7416], ["O", 0.4075, 0.7615, 0.2855], ["O", 0.9718, 0.281, 0.5335], ["O", 0.9966, 0.2782, 0.7232], ["O", 0.9269, 0.8253, 0.4969], ["O", 0.4817, 0.6301, 0.5213], ["Y", 0.1188, 0.8349, 0.6668], ["Nb", 0.0456, 0.0217, 0.4669], ["O", 0.1349, 0.4727, 0.2846], ["O", 0.0409, 0.8036, 0.8424], ["Y", 0.1805, 0.2834, 0.6944], ["O", 0.1984, 0.7124, 0.7077], ["O", 0.0101, 0.6748, 0.2993], ["H", 0.2229, 0.3813, 0.2728], ["H", 0.0304, 0.3316, 0.2433], ["H", 0.9537, 0.2139, 0.2047], ["H", 0.8598, 0.321, 0.2635], ["H", 0.0878, 0.4699, 0.8849], ["H", 0.8927, 0.2847, 0.8691], ["H", 0.226, 0.3055, 0.8111], ["H", 0.6356, 0.5705, 0.9267]]}, "structure_after_r2scan": {"lattice_angstrom": [[11.424, 0.0, 0.0], [-5.712, 9.894, 0.0], [0.0, 0.0, 26.544]], "sites_fractional": [["W", 0.1906, 0.6611, 0.0657], ["Se", 0.858, 0.3282, 0.0025], ["Se", 0.8574, 0.328, 0.1286], ["W", 0.3577, 0.9941, 0.0653], ["Se", 0.0243, 0.6617, 0.0028], ["Se", 0.0245, 0.6619, 0.1289], ["W", 0.1918, 0.1613, 0.0654], ["Se", 0.8573, 0.8272, 0.0025], ["Se", 0.857, 0.8276, 0.1286], ["W", 0.3571, 0.4937, 0.0661], ["Se", 0.0241, 0.1608, 0.0026], ["Se", 0.0242, 0.1601, 0.128], ["W", 0.5236, 0.8278, 0.0657], ["Se", 0.191, 0.4941, 0.003], ["Se", 0.1903, 0.4941, 0.1289], ["W", 0.5239, 0.3272, 0.066], ["Se", 0.1908, 0.9941, 0.0024], ["Se", 0.1922, 0.9952, 0.1281], ["W", 0.6909, 0.6612, 0.0658], ["Se", 0.3583, 0.3282, 0.0027], ["Se", 0.3572, 0.3271, 0.129], ["W", 0.8568, 0.9934, 0.0654], ["Se", 0.523, 0.6605, 0.0032], ["Se", 0.5241, 0.6612, 0.1288], ["W", 0.6911, 0.1614, 0.0655], ["Se", 0.357, 0.827, 0.0025], ["Se", 0.3572, 0.8278, 0.1287], ["W", 0.8585, 0.4949, 0.0658], ["Se", 0.5243, 0.1614, 0.0026], ["Se", 0.5241, 0.1603, 0.1287], ["W", 0.0241, 0.8282, 0.0658], ["Se", 0.6912, 0.4933, 0.0035], ["Se", 0.6912, 0.4946, 0.1288], ["W", 0.024, 0.3276, 0.0656], ["Se", 0.6904, 0.9942, 0.0026], ["Se", 0.6908, 0.9944, 0.1284], ["O", 0.9346, 0.6123, 0.6621], ["Nb", 0.0224, 0.5223, 0.318], ["Nb", 0.9161, 0.7253, 0.5513], ["O", 0.47, 0.2412, 0.4671], ["O", 0.9945, 0.4515, 0.383], ["Nb", 0.4276, 0.6325, 0.6944], ["O", 0.161, 0.3068, 0.785], ["O", 0.9375, 0.6385, 0.4276], ["O", 0.7235, 0.4854, 0.4912], ["O", 0.1048, 0.9469, 0.4197], ["Y", 0.9161, 0.2828, 0.4417], ["O", 0.9754, 0.2932, 0.8556], ["O", 0.2043, 0.671, 0.3491], ["O", 0.224, 0.1501, 0.4712], ["O", 0.2914, 0.7423, 0.5011], ["O", 0.4896, 0.0175, 0.4547], ["O", 0.1068, 0.5665, 0.8893], ["O", 0.6213, 0.4442, 0.6679], ["O", 0.2356, 0.7817, 0.8122], ["O", 0.5325, 0.4876, 0.4354], ["O", 0.7111, 0.354, 0.5835], ["O", 0.1771, 0.0855, 0.6878], ["Y", 0.3444, 0.5741, 0.3348], ["O", 0.8789, 0.834, 0.3082], ["Nb", 0.3081, 0.2357, 0.3186], ["O", 0.5173, 0.0401, 0.3403], ["Nb", 0.3413, 0.8911, 0.5446], ["O", 0.964, 0.4273, 0.6205], ["O", 0.47, 0.8211, 0.382], ["Nb", 0.5598, 0.5913, 0.5749], ["O", 0.7788, 0.3378, 0.6962], ["Nb", 0.6565, 0.9348, 0.6188], ["Nb", 0.0582, 0.8655, 0.2843], ["O", 0.2798, 0.8905, 0.398], ["O", 0.0198, 0.5329, 0.7832], ["O", 0.1944, 0.0575, 0.793], ["Nb", 0.9538, 0.1456, 0.5811], ["O", 0.8431, 0.016, 0.6354], ["O", 0.7736, 0.1755, 0.7798], ["O", 0.3142, 0.9679, 0.7126], ["O", 0.3122, 0.3873, 0.2788], ["O", 0.0985, 0.2595, 0.6181], ["O", 0.8567, 0.5512, 0.855], ["O", 0.011, 0.8499, 0.5976], ["O", 0.7082, 0.4497, 0.3739], ["O", 0.0878, 0.489, 0.479], ["Nb", 0.728, 0.7947, 0.3466], ["O", 0.2449, 0.9513, 0.5038], ["O", 0.66, 0.7874, 0.5908], ["Nb", 0.5931, 0.3194, 0.5252], ["O", 0.1572, 0.0767, 0.3015], ["O", 0.8417, 0.3717, 0.2884], ["Nb", 0.9574, 0.2124, 0.7894], ["O", 0.7526, 0.0895, 0.5684], ["Nb", 0.9928, 0.8981, 0.7963], ["O", 0.733, 0.9573, 0.3604], ["O", 0.5102, 0.9894, 0.7635], ["Nb", 0.3045, 0.1196, 0.737], ["O", 0.9417, 0.0439, 0.7937], ["O", 0.7488, 0.5288, 0.7617], ["O", 0.6625, 0.6088, 0.896], ["O", 0.0005, 0.6182, 0.5428], ["O", 0.5047, 0.4036, 0.5535], ["O", 0.7993, 0.7662, 0.8098], ["O", 0.2777, 0.3879, 0.4842], ["Nb", 0.3101, 0.0365, 0.4382], ["O", 0.2164, 0.5347, 0.565], ["O", 0.4638, 0.2544, 0.2945], ["Y", 0.0374, 0.4981, 0.7012], ["Y", 0.6464, 0.267, 0.3321], ["O", 0.732, 0.2556, 0.4933], ["O", 0.4042, 0.7092, 0.7559], ["O", 0.977, 0.1229, 0.4351], ["Nb", 0.298, 0.5603, 0.4912], ["Nb", 0.6079, 0.9956, 0.3976], ["Nb", 0.756, 0.5682, 0.4259], ["O", 0.4501, 0.5497, 0.6285], ["O", 0.3637, 0.3111, 0.7281], ["O", 0.5673, 0.6597, 0.3244], ["Nb", 0.357, 0.857, 0.3265], ["O", 0.6426, 0.0646, 0.6712], ["Nb", 0.571, 0.4331, 0.7402], ["Nb", 0.0482, 0.6366, 0.8374], ["O", 0.0365, 0.8644, 0.2209], ["O", 0.3079, 0.5915, 0.4236], ["O", 0.5411, 0.452, 0.8118], ["Y", 0.1429, 0.6718, 0.4283], ["O", 0.3027, 0.3616, 0.3736], ["O", 0.5437, 0.585, 0.7247], ["O", 0.5079, 0.8013, 0.6625], ["O", 0.2539, 0.8436, 0.6029], ["O", 0.3536, 0.1771, 0.3856], ["O", 0.2425, 0.5032, 0.6904], ["O", 0.2457, 0.9022, 0.2904], ["O", 0.7348, 0.193, 0.3899], ["Nb", 0.7216, 0.5883, 0.8325], ["O", 0.9359, 0.2291, 0.2446], ["O", 0.7547, 0.7326, 0.4078], ["Nb", 0.3717, 0.3361, 0.437], ["O", 0.5188, 0.9109, 0.5615], ["Nb", 0.3323, 0.8246, 0.7541], ["O", 0.7458, 0.6152, 0.5829], ["O", 0.5013, 0.1188, 0.5441], ["Nb", 0.6344, 0.0746, 0.5118], ["O", 0.7059, 0.0089, 0.4623], ["O", 0.0084, 0.0589, 0.5386], ["Nb", 0.6428, 0.1463, 0.7305], ["Nb", 0.7774, 0.4492, 0.6445], ["Nb", 0.0383, 0.4701, 0.5559], ["O", 0.0025, 0.833, 0.7373], ["O", 0.5256, 0.2283, 0.7403], ["O", 0.4006, 0.762, 0.2847], ["O", 0.9664, 0.2837, 0.5326], ["O", 0.9919, 0.2835, 0.7233], ["O", 0.9159, 0.8237, 0.4962], ["O", 0.4776, 0.6284, 0.5208], ["Y", 0.1138, 0.8389, 0.666], ["Nb", 0.0367, 0.0211, 0.4662], ["O", 0.1314, 0.4746, 0.2853], ["O", 0.0405, 0.8093, 0.8436], ["Y", 0.1741, 0.2851, 0.6938], ["O", 0.1945, 0.7167, 0.7064], ["O", 0.0017, 0.6735, 0.3005], ["H", 0.2341, 0.3779, 0.2609], ["H", 0.0229, 0.3102, 0.2501], ["H", 0.9402, 0.1988, 0.211], ["H", 0.8596, 0.3125, 0.2662], ["H", 0.0888, 0.474, 0.8841], ["H", 0.8939, 0.2732, 0.8737], ["H", 0.219, 0.301, 0.81], ["H", 0.6097, 0.5805, 0.9263]]}, "definitions": "The barrier for holes is the channel's valence edge less the insulator's, and that for electrons is the insulator's conduction edge less the channel's. By our own rule, the glass's valence edge passes over one filled level for every 20 anions, which in oxides usually puts it 0.2 to 0.7 eV under the highest, and with nitrogen can put it further. Its conduction edge passes over up to as many empty levels that are spread over fewer than ten atoms.", "run_times": ["r²SCAN and HSE06 on the channel in our DFT code, 2 runs (3 to 12 atoms): 24 to 45 s each on 16 vCPUs (AMD EPYC, Intel Xeon).", "melt, quench and vibrations of the glass with PET-MAD, 6 runs (99 atoms): 2,454 to 2,585 s each on 4 vCPUs (AMD EPYC).", "r²SCAN relaxation of the glass in our DFT code, 6 runs (99 atoms): 217 to 1,347 s each on 16 vCPUs (AMD EPYC, Intel Xeon).", "levels of the glass in our DFT code, once with HSE06 and twice with dielectric-dependent PBE0, 6 runs (99 atoms): 314 to 1,065 s each on 16 vCPUs (AMD EPYC, Intel Xeon).", "melt and quench of the film with PET-MAD, 16 runs (131 atoms): 2,088 to 4,476 s each on 4 vCPUs (AMD EPYC).", "relaxation of the sheet on the film with PET-MAD and D3, 16 runs (167 atoms): 264 to 765 s each on 4 vCPUs (AMD EPYC, Intel Xeon).", "r²SCAN+rVV10 relaxation of the stack in our DFT code, 16 runs (167 atoms): 78 to 166 s each on 16 vCPUs (AMD EPYC)."]}